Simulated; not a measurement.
{"formula": "Cs3AlP2", "space_group": "P2_1/c", "property": "spin–orbit splittings at the band edges", "method": {"name": "r²SCAN with spin–orbit coupling", "program": "dft", "known_error": "In our tests on 11 semiconductors with no atom heavier than tellurium, r²SCAN's split-off energies were typically 5% under the measured ones (in Carrier and Wei, arXiv:cond-mat/0403409), while its gaps are usually too narrow, and its spin splittings have had only one test against measurement (Sakano et al., arXiv:1205.3005)."}, "notes": ["The bands, and so the gap, were made self-consistent with spin–orbit coupling, with no atom moved.", "The crystal has an inversion, which with time reversal keeps every level twofold, so no band's spins are split.", "Coordinates of k are in the reciprocal axes of the conventional cell.", "The remaining notes are on the crystal's structure and ground state.", "The gap in r²SCAN+rVV10 is typically 20 to 30% too narrow, by our tests."], "caution": "The crystal's structure or ground state is in some doubt; see the notes after the results.", "values": {"r²SCAN_gap_without_the_coupling_eV": 1.48, "r²SCAN_gap_with_the_coupling_eV": 1.48, "valence_top_at": "zone-boundary point k = (0.5, 0, 0)", "conduction_bottom_at": "Γ", "valence_spin_splitting_meV": 0, "valence_spin_splitting_coefficient_α_eV_Å": 0, "conduction_spin_splitting_meV": 0, "conduction_spin_splitting_coefficient_α_eV_Å": 0}, "structure": {"cell": {"a": 11.157, "b": 8.613, "c": 18.896, "beta": 99.35}, "sites": [["Cs", "4e", 0.0827, 0.0531, 0.2463], ["Cs", "4e", 0.1522, 0.5184, 0.968], ["Cs", "4e", 0.2659, 0.0808, 0.922], ["Cs", "4e", 0.2901, 0.1224, 0.6623], ["Cs", "4e", 0.3593, 0.737, 0.2887], ["Cs", "4e", 0.3783, 0.5639, 0.6134], ["Al", "4e", 0.0445, 0.6131, 0.5539], ["Al", "4e", 0.4647, 0.0528, 0.4274], ["P", "4e", 0.0511, 0.1576, 0.0639], ["P", "4e", 0.1063, 0.7102, 0.1391], ["P", "4e", 0.404, 0.1373, 0.3139], ["P", "4e", 0.4929, 0.7048, 0.9687]], "relaxed_in": "r²SCAN+rVV10", "starting_structure": "a measured one from the Crystallography Open Database"}, "ground_state": {"method": "r²SCAN+rVV10", "program": "dft", "energy_above_hull_meV_per_atom": 1, "magnetic_order": "none"}, "notes_on_the_results": {"notes": ["Without the coupling, neither edge is a threefold level that lies clear of the other bands, so no split-off energy is given.", "The remaining notes are on the crystal's structure and ground state.", "Learned potentials relaxed some other structures of this formula and put them higher, and DFT didn't calculate them, so one may still be lower."]}, "run_times": {"this_property": ["r²SCAN single point, 2 runs (48 atoms): 12 s (9 k-points) and 22 s (24 k-points) on 16 vCPUs (AMD EPYC).", "r²SCAN single point with band energies, 2 runs (48 atoms, 9 k-points): 30 s (bands at 21 k-points) and 46 s (bands at 32 k-points) on 16 vCPUs (AMD EPYC).", "r²SCAN+SOC single point with band energies (48 atoms, 9 k-points, with a search for the band edges over many further k-points): 78 s on 16 vCPUs (AMD EPYC).", "Together these used 50 vCPU-minutes."]}}